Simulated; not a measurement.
{"formula": "NaCaB5O6(OH)6·5H2O", "space_group": "P-1", "property": "relaxed structure and ground state", "method": {"name": "revPBE+D3", "program": "dft", "in_general": "The crystal is relaxed with density functional theory in a plane-wave PAW code, using revPBE+D3, with spin. That is revPBE, a GGA functional, with the D3(BJ) correction for dispersion forces. DFT starts from a learned potential's guess (PET-MAD or PET-OMat) where that lies near the starting structure, and from the starting structure too where the guess goes far. A few collinear magnetic orders are tried wherever a moment survives, and the relaxation keeps the starting symmetry unless such an order lowers it. All this is at 0 K, for perfectly ordered crystals, without zero-point energy, spin–orbit coupling or a Hubbard U."}, "values": {"volume_Å3_per_atom": 8.5, "density_g_per_cm3": 1.98, "formation_energy_eV_per_atom": -1.594, "band_gap_eV": 5.48, "least_direct_gap_eV": 5.53, "magnetic_order": "none"}, "structure": {"cell": {"a": 6.64, "b": 8.769, "c": 12.821, "alpha": 105.06, "beta": 90.46, "gamma": 108.67}, "sites": [["Na", "2i", 0.2447, 0.4716, 0.0001], ["Ca", "2i", 0.3015, 0.1447, 0.5259], ["H", "2i", 0.0333, 0.7881, 0.5548], ["H", "2i", 0.0932, 0.5835, 0.8392], ["H", "2i", 0.0685, 0.0838, 0.7083], ["H", "2i", 0.098, 0.0946, 0.919], ["H", "2i", 0.1273, 0.1464, 0.1083], ["H", "2i", 0.1197, 0.3989, 0.3257], ["H", "2i", 0.1324, 0.8234, 0.8179], ["H", "2i", 0.1809, 0.4345, 0.631], ["H", "2i", 0.298, 0.0751, 0.7294], ["H", "2i", 0.3367, 0.1835, 0.9713], ["H", "2i", 0.2878, 0.5827, 0.488], ["H", "2i", 0.3228, 0.8031, 0.0909], ["H", "2i", 0.3288, 0.7991, 0.9648], ["H", "2i", 0.4258, 0.537, 0.6454], ["H", "2i", 0.395, 0.361, 0.8003], ["H", "2i", 0.4939, 0.4455, 0.182], ["B", "2i", 0.1024, 0.6484, 0.2291], ["B", "2i", 0.2201, 0.7642, 0.4284], ["B", "2i", 0.2103, 0.1875, 0.2744], ["B", "2i", 0.3315, 0.9469, 0.2991], ["B", "2i", 0.428, 0.8254, 0.7704], ["O", "2i", 0.0031, 0.4843, 0.861], ["O", "2i", 0.0612, 0.1123, 0.1713], ["O", "2i", 0.0742, 0.841, 0.4955], ["O", "2i", 0.0915, 0.6249, 0.3316], ["O", "2i", 0.146, 0.3127, 0.3531], ["O", "2i", 0.1887, 0.1851, 0.9803], ["O", "2i", 0.2107, 0.7969, 0.2089], ["O", "2i", 0.2059, 0.0599, 0.3297], ["O", "2i", 0.2223, 0.1479, 0.7116], ["O", "2i", 0.2424, 0.7642, 0.818], ["O", "2i", 0.3166, 0.4364, 0.6001], ["O", "2i", 0.34, 0.7019, 0.4943], ["O", "2i", 0.3802, 0.8974, 0.3942], ["O", "2i", 0.393, 0.7735, 0.0241], ["O", "2i", 0.4322, 0.2638, 0.2422], ["O", "2i", 0.4652, 0.9709, 0.742], ["O", "2i", 0.4837, 0.4645, 0.8536]], "relaxed_in": "revPBE+D3", "starting_structure": "a measured one from the Crystallography Open Database", "before_relaxation": {"space_group": "P-1", "cell": {"a": 6.678, "b": 8.816, "c": 12.87, "alpha": 104.98, "beta": 90.36, "gamma": 109.05}, "sites": [["Na", "2i", 0.2438, 0.4774, 0.0015], ["Ca", "2i", 0.3042, 0.1422, 0.5256], ["H", "2i", 0.025, 0.807, 0.545], ["H", "2i", 0.078, 0.555, 0.842], ["H", "2i", 0.088, 0.092, 0.718], ["H", "2i", 0.113, 0.12, 0.931], ["H", "2i", 0.122, 0.134, 0.127], ["H", "2i", 0.128, 0.379, 0.331], ["H", "2i", 0.147, 0.811, 0.813], ["H", "2i", 0.229, 0.439, 0.627], ["H", "2i", 0.285, 0.086, 0.73], ["H", "2i", 0.294, 0.192, 0.973], ["H", "2i", 0.302, 0.603, 0.478], ["H", "2i", 0.336, 0.798, 0.078], ["H", "2i", 0.338, 0.809, 0.979], ["H", "2i", 0.418, 0.513, 0.634], ["H", "2i", 0.421, 0.392, 0.816], ["H", "2i", 0.487, 0.445, 0.165], ["B", "2i", 0.1005, 0.6536, 0.23], ["B", "2i", 0.2166, 0.7656, 0.4263], ["B", "2i", 0.2179, 0.1891, 0.276], ["B", "2i", 0.3315, 0.9494, 0.2998], ["B", "2i", 0.4276, 0.8263, 0.7697], ["O", "2i", 0.0025, 0.4776, 0.8597], ["O", "2i", 0.0631, 0.1132, 0.1772], ["O", "2i", 0.0735, 0.842, 0.4932], ["O", "2i", 0.0888, 0.6299, 0.3308], ["O", "2i", 0.1639, 0.3183, 0.3531], ["O", "2i", 0.185, 0.1925, 0.9794], ["O", "2i", 0.2071, 0.8015, 0.211], ["O", "2i", 0.216, 0.065, 0.3323], ["O", "2i", 0.224, 0.1462, 0.7106], ["O", "2i", 0.2405, 0.7617, 0.813], ["O", "2i", 0.3302, 0.4293, 0.6021], ["O", "2i", 0.3317, 0.7008, 0.4915], ["O", "2i", 0.3792, 0.8976, 0.3934], ["O", "2i", 0.3893, 0.7748, 0.0235], ["O", "2i", 0.4333, 0.2591, 0.2398], ["O", "2i", 0.4664, 0.9711, 0.7424], ["O", "2i", 0.487, 0.4707, 0.8586]]}}, "measured": ["Measured at an unlisted temperature: a = 6.678 Å, b = 8.816 Å, c = 12.870 Å, α = 104.98°, β = 90.36° and γ = 109.05° (Ghose et al., American Mineralogist 63, 160, 1978; COD 9000600). The relaxed volume is 1.3% smaller. In the measured cell, the relaxed fractional coordinates put every atom but H within 0.14 Å of its measured place, and every H within 0.32 Å. A measured place of H is often rough, above all where it was found with X-rays, which hardly see H and put it too near the atom that it is bonded to."], "notes_on_the_results": {"notes": ["Relaxed NaCaB₅O₆(OH)₆·5H₂O: space group P-1, 80 atoms in the primitive cell, 8.50 Å³ per atom, 1.98 g/cm³", "Neighbours: Na has 6 O at 2.36 to 2.47 Å [NaO₆ octahedron, angles 82 to 107°]. Ca has 8 O at 2.38 to 2.58 Å [1 more O at 3.28 Å]. H1, H3, H4, H5, H8, H13, H14, H15 and H16 have 1 O at 0.98 to 0.99 Å, and face 1 O at 1.79 to 1.91 Å (O–H···O 154 to 176°). H2, H7, H9, H10 and H12 have 1 O at 0.99 to 1.02 Å, and face 1 O at 1.55 to 1.71 Å (O–H···O 162 to 173°). H6 and H11 have 1 O at 0.97 Å, and face 1 O at 2.03 to 2.20 Å (O–H···O 133 to 157°). B1 and B5 have 3 O at 1.36 to 1.39 Å. B2, B3 and B4 have 4 O at 1.46 to 1.52 Å. O1 has 1 H at 0.99 Å, 1 B at 1.39 Å and 2 Na at 2.44 and 2.47 Å. O2, O5 and O10 have 1 H at 0.97 to 1.02 Å and 1 B at 1.39 to 1.51 Å. O3 has 1 H at 0.99 Å, 1 B at 1.50 Å and 2 Ca at 2.53 and 2.55 Å. O4, O7, O15 and O16 have 2 B at 1.36 to 1.52 Å (119 to 122° apart). O6 and O14 have 2 H at 0.98 to 0.99 Å (106 to 110° apart) and 1 Na at 2.36 to 2.44 Å. O8 has 2 B at 1.46 and 1.47 Å (123° apart) and 1 Ca at 2.45 Å. O9 and O11 have 2 H at 0.98 to 1.00 Å (105 to 106° apart) and 1 Ca at 2.44 to 2.46 Å. O12 has 1 H at 0.97 Å, 1 B at 1.47 Å and 1 Ca at 2.38 Å. O13 has 2 B at 1.46 and 1.47 Å (121° apart) and 2 Ca at 2.51 and 2.58 Å. O17 has 2 H at 0.98 Å (106° apart) and 2 Na at 2.42 and 2.47 Å (Na–O–Na 84°). The shortest Na–Na distance is 3.27 Å and Ca–Ca 3.94 Å.", "The strongest bonds, judged by their lengths, form layers, and the shortest contact between those is H–O at 1.67 Å. Between atoms other than H it is O–O at 2.66 Å.", "DFT ends in this structure both from the starting structure and from a learned potential's guess.", "Formation energy: −1.594 eV per atom, from bcc Na (space group Im-3m), fcc Ca (space group Fm-3m), H₂ molecules, α-rhombohedral B (space group R-3m) and O₂ molecules.", "Magnetism: no moments survive from a start with parallel spins.", "Band gap (revPBE+D3): 5.48 eV, indirect, from the zone-boundary point k = (0, 0.5, −0.5) to Γ. The least direct gap is 5.53 eV, at Γ. Here k is in the reciprocal axes of the conventional cell."]}, "run_times": {"this_calculation": ["The learned potential PET-MAD, first guess at the structure, which DFT may not use (80 atoms): 41 s on 4 vCPUs (AMD EPYC).", "revPBE+D3 single point, 2 runs (80 atoms, 18 k-points, spin-polarised): 15 to 26 s each on 16 vCPUs.", "revPBE+D3 relaxation, 4 runs (80 atoms): from 12 s (12 k-points, 3 steps) to 34 s (64 k-points, 2 steps) on 16 vCPUs, summing to 92 s.", "revPBE+D3 single point with band energies, 2 runs (80 atoms, 18 k-points): 16 s (bands at 36 k-points) and 54 s (bands at 93 k-points) on 16 vCPUs (AMD EPYC).", "s-dftd3, D3 dispersion energies at several volumes (80 atoms): 1 s on 4 vCPUs (Intel Xeon).", "Together these used 57 vCPU-minutes."]}}